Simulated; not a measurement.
{"formula": "Ba2MgRe2N6", "space_group": "R-3m", "property": "effective masses", "method": {"name": "r²SCAN without spin–orbit coupling or phonons, as the bare bands' conductivity masses, averaged over each edge's carriers at 300 K", "program": "The DFT code and BoltzTraP2 26.3.1", "known_error": "In our tests against HSE06 with spin–orbit coupling, r²SCAN's mean masses were 8% off for the electrons of 12 semiconductors and 13% off for the holes of nine, which were mostly too light."}, "notes": ["A carrier's mass is the harmonic mean over directions.", "The distance to the next band is the least at one k-point, among the states within 0.1 eV of the edge.", "Spin–orbit coupling on its heavy atoms can change the masses markedly.", "Coordinates of k are in the reciprocal axes of the conventional cell.", "The remaining notes are on the crystal's structure and ground state.", "The gap in r²SCAN is typically 20 to 30% too narrow, by our tests."], "structure": {"cell": {"a": 6.04, "c": 18.353}, "sites": [["Ba", "6c", 0, 0, 0.2393], ["Mg", "3a", 0, 0, 0], ["Re", "6c", 0, 0, 0.4284], ["N", "18h", 0.1641, 0.8359, 0.5954]], "relaxed_in": "r²SCAN", "starting_structure": "a calculated one from the Alexandria database"}, "values": {"electron_mass_mₑ": 0.98, "electron_masses_by_direction_mₑ": {"in the ab plane": 1.2, "along c": 0.73}, "electron_density_of_states_mass_mₑ": 2.1, "effective_density_of_conduction_states_at_300_K_per_cm3": 7.4e+19, "conduction_bottom_at": "zone-boundary point k = (0.5, 0, 0.5)", "distance_to_the_next_conduction_band_eV": 0.81, "hole_mass_mₑ": 1.4, "hole_masses_by_direction_mₑ": {"in the ab plane": 1.1, "along c": 5.9}, "hole_density_of_states_mass_mₑ": 1.7, "effective_density_of_valence_states_at_300_K_per_cm3": 5.5e+19, "valence_top_at": "Γ", "distance_to_the_next_valence_band_eV": 0.28}, "ground_state": {"method": "r²SCAN", "program": "dft", "energy_above_hull_meV_per_atom": 33, "magnetic_order": "none"}, "run_times": {"this_property": ["r²SCAN single point with band energies (11 atoms, 4×4×4 k-mesh, bands at 40 k-points): 17 s on 4 vCPUs (Intel Xeon).", "r²SCAN single point with band energies, 4 runs (11 atoms, 4×4×4 k-mesh): from 6 s (bands at 169 k-points) to 10 s (bands at 320 k-points) on 16 vCPUs, summing to 31 s.", "BoltzTraP2, band interpolation and Boltzmann transport (11 atoms, 3 bands, 377 irreducible k-points): 5 s on 4 vCPUs (AMD EPYC).", "Together these used 9.7 vCPU-minutes."]}}